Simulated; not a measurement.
{"formula": "Nb4VSi3", "space_group": "I4/mcm", "property": "relaxed structure and formation energy", "method": {"name": "r²SCAN", "program": "dft", "known_error": "On magnetic metals in our tests, it missed measured formation enthalpies by 0.08 eV per atom and volumes by 2% on average. Its competing phases and elements may have used any of our builds. Put on one zero, their energies agreed within 0.13 meV per atom in nine of ten, but about one magnetic run in fifty ended in another state."}, "notes": ["A learned potential took the relaxation's first steps, and DFT finished it. No distortion of lower symmetry was looked for, except any that an order of spins or orbitals brings, so the crystal may be unstable against one.", "The hull is built from a list of measured and predicted phases of these elements, in the same method. Most of those were relaxed by a learned potential and then loosely by DFT, which in a few left the potential's cell as it was.", "In our tests the cohesive energies of 22 transition metals missed by 0.4 eV per atom on average, and a compound carries its elements' errors in proportion.", "The states at the Fermi level are averaged over about 0.1 eV.", "A label such as Si1 counts that element's sites, in the structure's order.", "The formation energy is relative to bcc Nb, bcc V and diamond Si.", "Our list of phases has no other structure of this formula, so none was compared."], "caution": "Some of these results are doubtful; see the notes after them.", "values": {"formation_energy_eV_per_atom": -0.711, "energy_above_hull_meV_per_atom": 10, "cohesive_energy_eV_per_atom": 6.26, "band_gap_eV": 0.0, "states_at_fermi_level_per_eV_per_atom": 0.41, "unenhanced_sommerfeld_coefficient_mJ_per_K2_per_mol_of_atoms": 0.96, "density_g_per_cm3": 6.87, "volume_Å3_per_atom": 15.32, "magnetic_order": "antiferromagnetic", "kind_of_order_is_decided_in_this_method": false, "net_moment_μB_per_formula_unit": 0.0, "dimensions_of_bonding": 3, "is_polar": false, "nearest_neighbours_Å": {"Si–Si": 2.47, "V–V": 2.47, "V–Si": 2.53, "Nb–Si": 2.64}, "neighbours": {"Nb": "6 Si at 2.64 to 2.87 Å, 7 Nb at 2.83 to 3.29 Å and 2 V at 3.15 Å", "V": "2 V at 2.47 Å, 4 Si at 2.53 Å and 8 Nb at 3.15 Å", "Si1": "2 Si at 2.47 Å and 8 Nb at 2.64 Å", "Si2": "2 V at 2.53 Å and 8 Nb (2 at 2.65, 2 at 2.71 and 4 at 2.87 Å)"}, "lowest_mixture_of_other_formulas": [{"formula": "Nb5Si3", "space_group": "I4/mcm", "share_of_atoms": 0.556, "formation_energy_eV_per_atom": -0.738, "structure_is_from": "the Materials Project"}, {"formula": "NbVSi", "space_group": "Pnma", "share_of_atoms": 0.292, "formation_energy_eV_per_atom": -0.712, "structure_is_from": "OQMD"}, {"formula": "Nb4V2Si5", "space_group": "Ibam", "share_of_atoms": 0.153, "formation_energy_eV_per_atom": -0.678, "structure_is_from": "the Materials Project"}], "energy_above_that_mixture_meV_per_atom": 10}, "structure": {"cell": {"a": 9.955, "c": 4.945}, "sites": [["Nb", "16k", 0.0791, 0.2202, 0], ["V", "4b", 0, 0.5, 0.25], ["Si", "4a", 0, 0, 0.25], ["Si", "8h", 0.1567, 0.6567, 0]], "relaxed_in": "r²SCAN", "before_relaxation": {"source": "a calculated one from the Alexandria database", "space_group": "I4/mcm", "cell": {"a": 9.995, "c": 4.973}, "sites": [["Nb", "16k", 0.0789, 0.2205, 0], ["V", "4b", 0, 0.5, 0.25], ["Si", "4a", 0, 0, 0.25], ["Si", "8h", 0.1569, 0.6569, 0]]}}, "notes_on_the_results": {"notes": ["The relaxed crystal is itself among the listed phases, one from Alexandria.", "The magnetic order is undecided, since the lowest states are too close to rank with confidence. Only some starts reach its moments, and DFT often gives such a metal moments that the real one lacks, so this one's may not be real."]}, "run_times": {"relaxation_and_ground_state": ["The learned potential PET-OMat, first guess at the structure, which DFT may not use (16 atoms): 9 s on 4 vCPUs (AMD EPYC).", "r²SCAN single point, 9 runs (16 atoms): from 11 s (160 k-points, light settings) to 41 s (160 k-points, spin-polarised, light settings) on 4 vCPUs (AMD EPYC), summing to 3.0 min.", "r²SCAN single point, 6 runs (spin-polarised): from 18 s (32 atoms, 80 k-points, light settings) to 45 s (32 atoms, 96 k-points, light settings) on 16 vCPUs (AMD EPYC), summing to 2.9 min.", "r²SCAN relaxation, 2 runs (16 atoms, 160 k-points): 8 s (2 steps) and 11 s (4 steps) on 16 vCPUs (AMD EPYC).", "r²SCAN single point with band energies (16 atoms, 360 k-points, bands at 129 k-points, spin-polarised): 45 s on 16 vCPUs (AMD EPYC).", "Together these used 76 vCPU-minutes."]}}